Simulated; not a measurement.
{"formula": "Cd3(BO3)2", "space_group": "P-1", "property": "band gap under pressure", "method": {"name": "r²SCAN, from cells of slightly less and more volume with the shape and atoms relaxed, at 0 K", "program": "dft", "known_error": "In our tests of r²SCAN on nine mostly stiff crystals without moments, the gap's dE/d ln V was on average 1.0 eV from the measured one and its dE/dP 7 meV per GPa, though a soft crystal's error per GPa can be many times that."}, "notes": ["The remaining notes are on the crystal's structure and ground state.", "The gap of an oxide of Zn, Cd, In or tetravalent Sn in r²SCAN is often half the real one."], "caution": "Some of these results are doubtful; see the notes after them.", "structure": {"cell": {"a": 6.132, "b": 6.172, "c": 7.45, "alpha": 76.35, "beta": 80.67, "gamma": 82.35}, "sites": [["Cd", "2i", 0.1253, 0.2394, 0.4984], ["Cd", "2i", 0.2292, 0.0644, 0.059], ["Cd", "2i", 0.3678, 0.5565, 0.7944], ["B", "2i", 0.1204, 0.5651, 0.1386], ["B", "2i", 0.4118, 0.832, 0.3728], ["O", "2i", 0.0376, 0.4703, 0.7055], ["O", "2i", 0.1086, 0.756, 0.9967], ["O", "2i", 0.1921, 0.9267, 0.3821], ["O", "2i", 0.2937, 0.4026, 0.1154], ["O", "2i", 0.4775, 0.1733, 0.8036], ["O", "2i", 0.4879, 0.2565, 0.4722]], "relaxed_in": "r²SCAN", "starting_structure": "a calculated one from the Materials Project"}, "values": {"gap_slope_with_pressure_meV_per_GPa": 29.2, "gap_slope_with_log_volume_eV": -3.08, "least_direct_gap_slope_with_log_volume_eV": null, "hydrostatic_bulk_modulus_GPa": 105}, "ground_state": {"method": "r²SCAN", "program": "dft", "energy_above_hull_meV_per_atom": 0, "band_gap_eV": 2.21, "magnetic_order": "none"}, "notes_on_the_results": {"notes": ["With 2% less and more volume (steps of 0.02 in ln V), and the shape and atoms relaxed, the pressure changes by +2.22 and −2.00 GPa, which is a bulk modulus of 105 GPa. Each 1% of volume changes a by 0.25%, b by 0.60% and c by 0.27%, and the angles too.", "The r²SCAN gap changes by +64 meV when squeezed and by −59 meV when stretched, so dE/d ln V is −3.08 eV and dE/dP is 29.2 meV per GPa.", "The least direct gap changes by +58 meV when squeezed and by −71 meV when stretched. Those make no single slope. The squeezed side alone gives a dE/d ln V of −2.92 eV and the stretched side −3.54, and neither counts as a result."]}, "run_times": {"this_property": ["r²SCAN relaxation in a fixed cell, 9 runs (22 atoms, 144 k-points): from 31 s (3 steps) to 2.0 min (5 steps) on 16 vCPUs (Intel Xeon), summing to 8.1 min.", "r²SCAN single point with band energies, 3 runs (22 atoms, bands at 94 k-points): from 14 s (45 k-points) to 41 s (36 k-points) on 16 vCPUs (Intel Xeon), summing to 78 s.", "Together these used 2.5 vCPU-hours."]}}